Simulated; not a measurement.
{"formula": "Ba3SrSi8O8N8", "space_group": "P1", "property": "band gap", "method": {"name": "HSE06, without phonons or spin–orbit coupling, but for the values that name the coupling", "program": "dft"}, "values": {"band_gap_eV": 5.33, "gap_type": "direct", "valence_top_at": "Γ", "conduction_bottom_at": "Γ", "least_direct_gap_eV": 5.33, "band_gap_with_spin_orbit_eV": 5.33}, "structure": {"cell": {"a": 4.805, "b": 5.502, "c": 14.326, "alpha": 88.92, "beta": 89.24, "gamma": 90.03}, "sites": [["Ba", "1a", 0, 0, 0], ["Ba", "1a", 0.0043, 0.5052, 0.4449], ["Ba", "1a", 0.5022, 0.9864, 0.4973], ["Sr", "1a", 0.4815, 0.4734, 0.9388], ["Si", "1a", 0.4417, 0.9837, 0.7758], ["Si", "1a", 0.4461, 0.4908, 0.672], ["Si", "1a", 0.4679, 0.2013, 0.1717], ["Si", "1a", 0.4668, 0.6947, 0.2652], ["Si", "1a", 0.9642, 0.9992, 0.2714], ["Si", "1a", 0.9709, 0.5023, 0.1678], ["Si", "1a", 0.9436, 0.2961, 0.7708], ["Si", "1a", 0.9473, 0.7995, 0.6767], ["O", "1a", 0.0059, 0.0434, 0.3813], ["O", "1a", -0.0123, 0.3685, 0.878], ["O", "1a", 0, 0.8746, 0.5687], ["O", "1a", 0.0348, 0.5503, 0.0585], ["O", "1a", 0.508, 0.1465, 0.0623], ["O", "1a", 0.508, 0.6224, 0.3739], ["O", "1a", 0.4889, 0.913, 0.8842], ["O", "1a", 0.5048, 0.4409, 0.563], ["N", "1a", 0.1136, 0.7202, 0.2409], ["N", "1a", 0.0909, 0.0127, 0.7499], ["N", "1a", 0.1162, 0.2221, 0.1998], ["N", "1a", 0.0933, 0.5143, 0.6971], ["N", "1a", 0.5877, 0.2713, 0.7485], ["N", "1a", 0.5914, 0.7731, 0.7002], ["N", "1a", 0.6164, 0.9776, 0.242], ["N", "1a", 0.619, 0.4806, 0.1941]], "relaxed_in": "r²SCAN", "starting_structure": "a calculated one from the Materials Project"}, "ground_state": {"method": "r²SCAN", "program": "dft", "energy_above_hull_meV_per_atom": 3, "band_gap_eV": 4.4, "magnetic_order": "none"}, "notes_on_the_results": {"notes": ["Spin–orbit coupling doesn't change the gap in r²SCAN on this structure, and so is taken not to change HSE06's."], "on_the_method": {"known_error": "In our tests on crystals other than halides to which it gave 4 to 6 eV, HSE06 missed 14 measured band gaps by 0.4 eV on average, nearly always too narrow, and 28 edges of absorption by as much, either way."}}, "run_times": {"this_property": ["HSE06 single point with band energies (28 atoms, 16 k-points, bands at 3 k-points): 44 s on 16 vCPUs (AMD EPYC).", "r²SCAN+SOC single point with band energies (28 atoms, 24 k-points, with a search for the band edges over many further k-points): 2.2 min on 16 vCPUs (AMD EPYC).", "Together these used 47 vCPU-minutes.", "Of these, the runs added for a study of the band edges with spin–orbit coupling (methods run: r²SCAN+SOC) used 35 vCPU-minutes.", "A calculation may also rest on runs that weren't added for it."]}}